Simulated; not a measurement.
{"formula": "Ni5Pt2Cu", "space_group": "I4/mmm", "property": "relaxed structure and formation energy", "method": {"name": "r²SCAN", "program": "dft", "known_error": "On magnetic metals in our tests, it missed measured formation enthalpies by 0.08 eV per atom and volumes by 2% on average. Its competing phases and elements may have used any of our builds. Put on one zero, their energies agreed within 0.13 meV per atom in nine of ten, but about one magnetic run in fifty ended in another state."}, "notes": ["A learned potential took the relaxation's first steps, and DFT finished it. No distortion of lower symmetry was looked for, except any that an order of spins or orbitals brings, so the crystal may be unstable against one.", "The values with spin–orbit coupling rest on a further run, with no atom moved and the spins started along c. All the others leave it out.", "The hull is built from a list of measured and predicted phases of these elements, in the same method. Most of those were relaxed by a learned potential and then loosely by DFT, which in a few left the potential's cell as it was.", "In our tests the cohesive energies of 22 transition metals missed by 0.4 eV per atom on average, and a compound carries its elements' errors in proportion.", "The states at the Fermi level are averaged over about 0.1 eV.", "A label such as Ni1 counts that element's sites, in the structure's order.", "The formation energy is relative to ferromagnetic fcc Ni, fcc Pt and fcc Cu.", "Our list of phases has no other structure of this formula, so none was compared.", "r²SCAN can give a metal moments that are too large, or that the real one lacks, and can choose the wrong order."], "values": {"formation_energy_eV_per_atom": -0.005, "energy_above_hull_meV_per_atom": 96, "cohesive_energy_eV_per_atom": 4.82, "band_gap_eV": 0.0, "states_at_fermi_level_per_eV_per_atom": 1.13, "unenhanced_sommerfeld_coefficient_mJ_per_K2_per_mol_of_atoms": 2.67, "density_g_per_cm3": 12.95, "volume_Å3_per_atom": 11.98, "magnetic_order": "ferromagnetic", "kind_of_order_is_decided_in_this_method": true, "net_moment_μB_per_formula_unit": 4.21, "formation_energy_with_spin_orbit_eV_per_atom": -0.003, "band_gap_with_spin_orbit_eV": 0.0, "states_at_fermi_level_with_spin_orbit_per_eV_per_atom": 1.15, "dimensions_of_bonding": 3, "is_polar": false, "nearest_neighbours_Å": {"Ni–Cu": 2.46, "Ni–Ni": 2.46, "Ni–Pt": 2.61}, "neighbours": {"Ni1": "8 Ni at 2.46 Å and 4 Cu at 2.65 Å [cuboctahedron]", "Ni2": "6 Ni (2 at 2.46 and 4 at 2.65 Å), 2 Cu at 2.46 Å and 4 Pt (2 at 2.61 and 2 at 2.62 Å) [cuboctahedron]", "Pt": "8 Ni (4 at 2.61 and 4 at 2.62 Å) and 4 Pt at 2.65 Å [cuboctahedron]", "Cu": "12 Ni (8 at 2.46 and 4 at 2.65 Å) [cuboctahedron]"}, "shortest_distances_of_other_pairs_Å": {"Pt–Cu": 3.41, "Cu–Cu": 3.74}, "lowest_mixture_of_other_formulas": [{"formula": "Ni3Pt", "space_group": "Pm-3m", "share_of_atoms": 0.833, "formation_energy_eV_per_atom": -0.09, "structure_is_from": "the Materials Project"}, {"formula": "PtCu3", "space_group": "Pm-3m", "share_of_atoms": 0.167, "formation_energy_eV_per_atom": -0.158, "structure_is_from": "the Materials Project"}], "energy_above_that_mixture_meV_per_atom": 96}, "structure": {"cell": {"a": 3.744, "c": 13.67}, "sites": [["Ni", "2a", 0, 0, 0], ["Ni", "8g", 0, 0.5, 0.1164], ["Pt", "4e", 0, 0, 0.2505], ["Cu", "2b", 0, 0, 0.5]], "relaxed_in": "r²SCAN", "before_relaxation": {"source": "a calculated one from the Alexandria database", "space_group": "I4/mmm", "cell": {"a": 3.758, "c": 14.003}, "sites": [["Ni", "2a", 0, 0, 0], ["Ni", "8g", 0, 0.5, 0.117], ["Pt", "4e", 0, 0, 0.2499], ["Cu", "2b", 0, 0, 0.5]]}}, "run_times": {"relaxation_and_ground_state": ["The learned potential PET-OMat, first guess at the structure, which DFT may not use (8 atoms): 8 s on 4 vCPUs (AMD EPYC).", "r²SCAN single point, 15 runs: from 11 s (8 atoms, 512 k-points, light settings) to 80 s (8 atoms, 512 k-points, spin-polarised, light settings) on 4 vCPUs (Intel Xeon), summing to 11 min.", "r²SCAN single point, 9 runs (16 atoms, spin-polarised): from 15 s (512 k-points) to 52 s (256 k-points, light settings) on 16 vCPUs, summing to 4.2 min.", "r²SCAN relaxation, 6 runs (spin-polarised): from 8 s (8 atoms, 400 k-points, 5 steps) to 1.7 min (16 atoms, 512 k-points, 6 steps) on 16 vCPUs, summing to 4.3 min.", "r²SCAN single point with band energies (8 atoms, 1,024 k-points, bands at 223 k-points, spin-polarised): 38 s on 16 vCPUs (Intel Xeon).", "r²SCAN single point with density of states (8 atoms, 243 k-points, 1,944-point k-mesh for the density of states, spin-polarised): 24 s on 16 vCPUs (Intel Xeon).", "r²SCAN+SOC single point with density of states (8 atoms, 243 k-points, 1,944-point k-mesh for the density of states): 34 s on 16 vCPUs (Intel Xeon).", "Together these used 3.4 vCPU-hours."]}}